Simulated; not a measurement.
{"formula": "CaYMgZn", "space_group": "F-43m", "property": "relaxed structure and formation energy", "method": {"name": "r²SCAN", "program": "dft", "known_error": "On alloys and other crystals with few anions or none in our tests, it missed measured formation enthalpies by 0.05 eV per atom and volumes by 1.5% on average. Its competing phases and elements may have used any of our builds. Put on one zero, their energies agreed within 0.13 meV per atom in nine of ten, but about one magnetic run in fifty ended in another state."}, "notes": ["A learned potential took the relaxation's first steps, and DFT finished it. No distortion of lower symmetry was looked for, except any that an order of spins or orbitals brings, so the crystal may be unstable against one.", "The hull is built from a list of measured and predicted phases of these elements, in the same method. Most of those were relaxed by a learned potential and then loosely by DFT, which in a few left the potential's cell as it was.", "In our tests the cohesive energies of 22 transition metals missed by 0.4 eV per atom on average, and a compound carries its elements' errors in proportion.", "The states at the Fermi level are averaged over about 0.1 eV.", "Our list of phases has no other structure of this formula, so none was compared."], "values": {"formation_energy_eV_per_atom": -0.145, "energy_above_hull_meV_per_atom": 96, "cohesive_energy_eV_per_atom": 2.49, "band_gap_eV": 0.0, "states_at_fermi_level_per_eV_per_atom": 0.74, "unenhanced_sommerfeld_coefficient_mJ_per_K2_per_mol_of_atoms": 1.74, "density_g_per_cm3": 3.5, "volume_Å3_per_atom": 25.92, "magnetic_order": "none", "dimensions_of_bonding": 3, "is_polar": false, "nearest_neighbours_Å": {"Ca–Mg": 3.23, "Y–Mg": 3.23, "Y–Zn": 3.23}, "neighbours": {"Ca": "4 Mg at 3.23 Å, 4 Zn at 3.23 Å and 6 Y at 3.73 Å", "Y": "4 Mg at 3.23 Å, 4 Zn at 3.23 Å and 6 Ca at 3.73 Å", "Mg": "4 Ca at 3.23 Å and 4 Y at 3.23 Å", "Zn": "4 Y at 3.23 Å and 4 Ca at 3.23 Å"}, "shortest_distances_of_other_pairs_Å": {"Mg–Zn": 3.73}, "lowest_mixture_of_other_formulas": [{"formula": "YZn", "space_group": "Pm-3m", "share_of_atoms": 0.5, "formation_energy_eV_per_atom": -0.385, "structure_is_from": "the Materials Project"}, {"formula": "CaMg2", "space_group": "P6_3/mmc", "share_of_atoms": 0.375, "formation_energy_eV_per_atom": -0.131, "structure_is_from": "the Materials Project"}, {"formula": "Ca", "share_of_atoms": 0.125}], "energy_above_that_mixture_meV_per_atom": 96}, "structure": {"cell": {"a": 7.457}, "sites": [["Ca", "4a", 0, 0, 0], ["Y", "4b", 0.5, 0.5, 0.5], ["Mg", "4c", 0.25, 0.25, 0.25], ["Zn", "4d", 0.75, 0.75, 0.75]], "relaxed_in": "r²SCAN", "before_relaxation": {"source": "a calculated one from the Alexandria database", "space_group": "F-43m", "cell": {"a": 7.477}, "sites": [["Ca", "4a", 0, 0, 0], ["Y", "4b", 0.5, 0.5, 0.5], ["Mg", "4c", 0.25, 0.25, 0.25], ["Zn", "4d", 0.75, 0.75, 0.75]]}}, "notes_on_the_results": {"notes": ["The formation energy is relative to fcc Ca, hcp Y (ferromagnetic in r²SCAN, unlike the real metal; the moments lower that metal by about 40 meV per Y atom), hcp Mg and hcp Zn.", "No lower state came from starting with parallel or opposed spins."]}, "run_times": {"relaxation_and_ground_state": ["The learned potential PET-MAD, first guess at the structure, which DFT may not use (4 atoms): 13 s on 4 vCPUs (Intel Xeon).", "r²SCAN single point, 9 runs: from 5 s (4 atoms, 432 k-points, light settings) to 28 s (8 atoms, 216 k-points, spin-polarised, light settings) on 4 vCPUs (Intel Xeon), summing to 1.8 min.", "r²SCAN relaxation, 2 runs (4 atoms): 8 s (7×7×7 k-mesh, 3 steps) and 19 s (13×13×13 k-mesh, 4 steps) on 4 vCPUs (Intel Xeon).", "r²SCAN single point with band energies (4 atoms, 432 k-points, bands at 83 k-points): 19 s on 4 vCPUs (Intel Xeon).", "Together these used 11 vCPU-minutes."]}}